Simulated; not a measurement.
{"formula": "BaSrMnO4", "space_group": "I4mm", "property": "refractive index and optical absorption", "method": {"name": "r²SCAN+U by independent particles, moved to HSE06's gap, without excitons, local fields, phonons or spin–orbit coupling", "program": "dft", "known_error": "We have no test on magnets, and in our tests on 54 other crystals with direct gaps over 1.2 eV, it missed the refractive index measured below the gap by 3% on average."}, "notes": ["The onsets share the error of HSE06's gap. In our tests on 44 magnetic insulators of 3d metals, HSE06 missed the measured gap, mostly an edge of absorption, by 0.7 eV on average, and was usually too wide.", "The remaining notes are on the crystal's structure and ground state.", "In our tests on oxides, the gap in r²SCAN with a U missed measured ones by 0.5 eV on average, and was about as often too wide as too narrow.", "r²SCAN+U can choose the wrong magnetic order, or give one to a crystal that really has none."], "caution": "Some of these results are doubtful; see the notes after them.", "structure": {"cell": {"a": 3.863, "c": 12.923}, "sites": [["Ba", "2a", 0, 0, 0], ["Sr", "2a", 0, 0, 0.2868], ["Mn", "2a", 0, 0, 0.6491], ["O", "2a", 0, 0, 0.4978], ["O", "2a", 0, 0, 0.7974], ["O", "4b", 0, 0.5, 0.1526]], "relaxed_in": "r²SCAN+U (U = 1.7 eV on Mn)", "starting_structure": "a calculated one from the Alexandria database"}, "values": {"refractive_index_at_long_wavelengths": 2.27, "electronic_permittivity": 5.17, "refractive_index_at_589_nm": 2.55, "refractive_index_at_589_nm_by_polarisation": {"across c": 2.63, "along c": 2.38}, "birefringence_at_long_wavelengths": 0.029, "birefringence_at_589_nm": 0.246, "abbe_number": null, "onset_of_direct_absorption_at_1_per_μm_eV": 2.19, "onset_above_band_gap_eV": 0.16, "onset_of_direct_absorption_at_10_per_μm_eV": 2.88, "direct_absorption_at_589_nm_per_μm": 0.17, "efficiency_of_an_ideal_solar_cell_0.5_μm_thick_by_direct_absorption_percent": 17.8}, "ground_state": {"method": "r²SCAN+U", "program": "dft", "energy_above_hull_meV_per_atom": 42, "magnetic_order": "antiferromagnetic"}, "notes_on_the_results": {"notes": ["Every transition is moved up by 1.13 eV, which makes the least direct gap 2.04 eV, as in HSE06. That is also its band gap, to within 0.02 eV.", "The transition across r²SCAN+U's least direct gap is forbidden or nearly so: its Kane energy 2|p|²/m is under 0.01 eV. The first transition at that point whose mean Kane energy is 1 eV or more lies 1.38 eV higher.", "Some polarisation reaches 1 per μm at 2.17 eV, and at 2.73 eV all of them do, a spread of 0.56 eV. By axis, it is first reached at 2.18 eV across c and 2.73 eV along c.", "Up to 9 eV, the mean ε₂, smoothed by 0.1 eV, has peaks of 3.7 at 3.7 eV, 5.4 at 5.6 eV, 5.2 at 6.2 eV and 3.7 at 7.9 eV.", "Light of 589 nm lies above the direct gap, so the index there is the real part of a complex one, which we haven't tested and which can change fast with the wavelength. The mean index rises by 0.1375 from 656 to 486 nm, for an Abbe number of 11.3, which doesn't count, since the crystal absorbs at or near those wavelengths.", "Sunlight (AM1.5G) offers 13.9 mA/cm² above the band gap of 2.03 eV, of which a film 500 nm thick on a mirror, with no reflection at its front, absorbs 11.2. With only the radiative loss of a perfect absorber with that gap, a film's efficiency would be 17.8%. That is as uncertain as the absorption near the edge.", "The shift exceeds the gap that it corrects, so the strength of the absorption near the edge is uncertain. Where that absorption is strong, the index is uncertain too, even at long wavelengths. In a magnet one shift for all transitions is crude, and those within an ion's own shell, which colour many such crystals, are missing.", "The order of its spins splits polarisations that the given structure makes alike, so the spread of the onsets is unsure, and the birefringence may owe something to that order."]}, "run_times": {"this_property": ["HSE06 single point with band energies (14 atoms, 36 k-points, bands at 5 k-points, spin-polarised): 23 s on 16 vCPUs (AMD EPYC).", "r²SCAN+U single point with independent-particle optics (14 atoms, 200 k-points, 100-point k-mesh for the optics, 131 bands, k·p interpolation between the k-points, spin-polarised): 60 s on 16 vCPUs (Intel Xeon).", "r²SCAN+U single point with independent-particle optics (14 atoms, 200 k-points, 1 k-point for the optics, 49 empty bands, spin-polarised): 34 s on 16 vCPUs (Intel Xeon).", "Together these used 31 vCPU-minutes."]}}